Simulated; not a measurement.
{"formula": "Cs2PuBr4F2", "space_group": "C2/m", "property": "relaxed structure and formation energy", "method": {"name": "r²SCAN+rVV10", "program": "dft", "known_error": "On compounds of Pa to Cm in our tests, with or without rVV10, it missed over 50 measured formation enthalpies by 0.07 to 0.08 eV per atom and 147 volumes by 2.2% on average."}, "notes": ["A learned potential took the relaxation's first steps, and DFT finished it. No distortion of lower symmetry was looked for, except any that an order of spins or orbitals brings, so the crystal may be unstable against one.", "The values with spin–orbit coupling rest on a further run, with no atom moved and the spins started along c. All the others leave it out. With Pa to Cm we haven't tested the coupling's effect on the formation energy against measurement, and it can differ much between functionals and between programs.", "The hull is built from a list of measured and predicted phases of these elements, in the same method. Most of those were relaxed by a learned potential and then loosely by DFT, which in a few left the potential's cell as it was.", "In our tests the cohesive energies of Th to Cm missed by up to 1 eV per atom.", "The density takes Pu's mass number as 244.", "The formation energy is relative to bcc Cs, distorted δ-Pu (not its usual form, antiferromagnetic in r²SCAN+rVV10, unlike the real metal), solid Br₂ and F₂ molecules.", "Our list of phases has no other structure of this formula, so none was compared.", "A partly filled 5f shell has several states in r²SCAN, and a calculation can end in one that is up to 0.1 eV per atom above the lowest, with another gap and another ranking of the magnetic orders.", "The moments on plutonium are the spins alone, without the orbital moment, which opposes the spin and is usually as large or larger. The real moments on plutonium, and their order, may be quite different, or they may vanish.", "Plutonium has no stable isotope, so this crystal is radioactive.", "r²SCAN+rVV10 can choose the wrong magnetic order, or give one to a crystal that really has none."], "caution": "Some of these results are doubtful; see the notes after them.", "structure": {"cell": {"a": 12.212, "b": 8.003, "c": 6.061, "beta": 101.95}, "sites": [["Cs", "4i", 0.3309, 0, 0.6713], ["Pu", "2a", 0, 0, 0], ["Br", "8j", 0.1002, 0.2556, 0.7986], ["F", "4i", 0.1374, 0, 0.2691]], "relaxed_in": "r²SCAN+rVV10", "before_relaxation": {"source": "a calculated one from the Alexandria database", "space_group": "C2/m", "cell": {"a": 12.665, "b": 8.193, "c": 6.278, "beta": 102.28}, "sites": [["Cs", "4i", 0.329, 0, 0.6723], ["Pu", "2a", 0, 0, 0], ["Br", "8j", 0.0983, 0.2487, 0.8024], ["F", "4i", 0.1331, 0, 0.261]]}}, "values": {"formation_energy_eV_per_atom": -2.45, "energy_above_hull_meV_per_atom": 63, "cohesive_energy_eV_per_atom": 3.89, "band_gap_eV": 1.24, "gap_is_direct": false, "least_direct_gap_eV": 1.32, "density_g_per_cm3": 4.97, "volume_Å3_per_atom": 32.19, "magnetic_order": "ferromagnetic", "kind_of_order_is_decided_in_this_method": false, "net_moment_μB_per_formula_unit": 4.0, "formation_energy_with_spin_orbit_eV_per_atom": -2.462, "band_gap_with_spin_orbit_eV": 1.15, "dimensions_of_bonding": 3, "is_polar": false, "nearest_neighbours_Å": {"Pu–F": 2.08, "Pu–Br": 2.79, "Cs–F": 3.02}, "neighbours": {"Cs": "1 F at 3.02 Å and 8 Br (4 at 3.69, 2 at 3.71 and 2 at 3.77 Å)", "Pu": "2 F at 2.08 Å (180° apart) and 4 Br at 2.79 Å [PuF₂Br₄ octahedron, angles 86 to 94°]", "Br": "1 Pu at 2.79 Å and 4 Cs (2 at 3.69, 1 at 3.71 and 1 at 3.77 Å)", "F": "1 Pu at 2.08 Å and 1 Cs at 3.02 Å"}, "lowest_mixture_of_other_formulas": [{"formula": "Cs2PuBr6", "space_group": "Fm-3m", "share_of_atoms": 0.52, "formation_energy_eV_per_atom": -1.905, "structure_is_by_analogy": true}, {"formula": "Cs2Pu6F25", "space_group": "P6/mmm", "share_of_atoms": 0.293, "formation_energy_eV_per_atom": -3.935, "structure_is_by_analogy": true}, {"formula": "CsBr", "space_group": "Pm-3m", "share_of_atoms": 0.169, "formation_energy_eV_per_atom": -2.06, "structure_is_from": "the Materials Project"}, {"formula": "CsBr3", "space_group": "Pnma", "share_of_atoms": 0.018, "formation_energy_eV_per_atom": -1.102, "structure_is_from": "the Materials Project"}], "energy_above_that_mixture_meV_per_atom": 63}, "notes_on_the_results": {"notes": ["The lowest orders that were compared lie within 1 meV per magnetic atom of each other, so in this method the crystal would order only below about 10 K, if at all, unless other pairs of spins couple more strongly.", "The magnetic order is undecided, since the lowest states are too close to rank with confidence.", "The gap depends on the order: in r²SCAN+rVV10 and on the same k-points, another state, with opposed spins and no net moment, has a gap that is 0.10 eV wider.", "The band gap is indirect, from the zone-boundary point k = (0, 0, 0.5) to the zone-boundary point k = (0.5, 0.5, 0). Both edges of the gap belong to the majority spin. The least direct gap within one spin lies at the zone-boundary point k = (0, 0, 0.5). r²SCAN puts the filled 5f levels of plutonium too high and the empty ones too low, so the real gap may be much wider than r²SCAN's, as it was by 1.5 to 2 eV in our tests of three dioxides. Here k is in the reciprocal axes of the conventional cell."]}, "run_times": {"relaxation_and_ground_state": ["The learned potential PET-OMat, first guess at the structure, which DFT may not use (9 atoms): 9 s on 4 vCPUs (AMD EPYC).", "r²SCAN+rVV10 single point, 5 runs (9 atoms, spin-polarised): from 53 s (32 k-points, light settings) to 80 s (30 k-points) on 4 vCPUs (Intel Xeon), summing to 5.2 min.", "r²SCAN+rVV10 single point, 8 runs (spin-polarised): from 29 s (18 atoms, 16 k-points, light settings) to 1.7 min (18 atoms, 72 k-points) on 16 vCPUs (Intel Xeon), summing to 7.3 min.", "r²SCAN+rVV10 relaxation (9 atoms, 30 k-points, spin-polarised, 6 steps): 93 s on 16 vCPUs (Intel Xeon).", "r²SCAN+rVV10 single point with band energies, 2 runs (9 atoms, 144 k-points, spin-polarised): 24 s (bands at 38 k-points) and 76 s (bands at 78 k-points) on 16 vCPUs.", "r²SCAN+rVV10 single point with band energies (9 atoms, 24 k-points, bands at 13 k-points, spin-polarised): 1.7 min on 4 vCPUs (Intel Xeon).", "r²SCAN+rVV10+SOC single point with band energies (9 atoms, 24 k-points, bands at 13 k-points): 83 s on 16 vCPUs (Intel Xeon).", "Together these used 3.7 vCPU-hours."]}}